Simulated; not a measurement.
{"formula": "C18H17FN2O", "space_group": "P-1", "property": "relaxed structure and formation energy", "method": {"name": "r²SCAN+rVV10", "program": "dft", "known_error": "On molecular and organic crystals with hydrogen in our tests, none with a Hubbard U, it put 14 formation energies 0.1 eV per atom below their measured enthalpies, and made volumes 5% too small, on average. Its competing phases and elements may have used any of our builds. Put on one zero, their energies agreed within 0.13 meV per atom in nine of ten, but about one magnetic run in fifty ended in another state."}, "notes": ["The hull is built from a list of measured and predicted phases of these elements, in the same method. Most of those were relaxed by a learned potential and then loosely by DFT, which in a few left the potential's cell as it was.", "The formation energy leaves out zero-point energy, which matters with so much hydrogen.", "The cohesive energy is relative to free atoms, and not to free molecules.", "An organic compound can lie far above the hull and still keep, since its bonds change only over high barriers.", "The groups are judged by their atoms' distances, and leave out bonds to metals.", "A label such as C1 counts that element's sites, in the structure's order.", "The formation energy is relative to graphite, H₂ molecules, O₂ molecules, N₂ molecules and F₂ molecules.", "Our list of phases has no other structure of this formula, so none was compared.", "In a crystal of molecules, the gap in r²SCAN+rVV10 was typically 35 to 45% narrower than by G₀W₀ in our tests."], "caution": "Some of these results are doubtful; see the notes after them.", "structure": {"cell": {"a": 7.626, "b": 9.31, "c": 10.615, "alpha": 107.17, "beta": 87.83, "gamma": 91.67}, "sites": [["C", "2i", 0.0537, 0.1888, 0.1633], ["C", "2i", 0.0571, 0.097, 0.2458], ["C", "2i", 0.1451, 0.7613, 0.2054], ["C", "2i", 0.1998, 0.2789, 0.1517], ["C", "2i", 0.217, 0.3054, 0.61], ["C", "2i", 0.209, 0.0941, 0.3137], ["C", "2i", 0.1903, 0.8394, 0.3436], ["C", "2i", 0.2303, 0.4371, 0.7138], ["C", "2i", 0.2372, 0.8915, 0.8955], ["C", "2i", 0.2305, 0.784, 0.4452], ["C", "2i", 0.228, 0.6256, 0.4485], ["C", "2i", 0.2657, 0.0252, 0.5209], ["C", "2i", 0.29, 0.1719, 0.6177], ["C", "2i", 0.3176, 0.4339, 0.8247], ["C", "2i", 0.3486, 0.2749, 0.2216], ["C", "2i", 0.3561, 0.1817, 0.3025], ["C", "2i", 0.3802, 0.1752, 0.7313], ["C", "2i", 0.3947, 0.3056, 0.8354], ["H", "2i", 0.0564, 0.9688, 0.7393], ["H", "2i", 0.0077, 0.7738, 0.1851], ["H", "2i", 0.1446, 0.3063, 0.5246], ["H", "2i", 0.1706, 0.5403, 0.7112], ["H", "2i", 0.1692, 0.6416, 0.1839], ["H", "2i", 0.1936, 0.3498, 0.0874], ["H", "2i", 0.1379, 0.6116, 0.527], ["H", "2i", 0.2085, 1.0115, 0.9311], ["H", "2i", 0.186, 0.5479, 0.3557], ["H", "2i", 0.2246, 0.8031, 0.1356], ["H", "2i", 0.2842, 0.8629, 0.7927], ["H", "2i", 0.3364, 0.8655, 0.9561], ["H", "2i", 0.358, 0.5918, 0.4686], ["H", "2i", 0.4614, 0.3452, 0.2128], ["H", "2i", 0.4382, 0.0727, 0.7371], ["H", "2i", 0.4729, 0.1764, 0.3561], ["H", "2i", 0.464, 0.309, 0.9233], ["O", "2i", 0.0859, 0.8029, 0.909], ["N", "2i", 0.2135, 0.9946, 0.3927], ["N", "2i", 0.2761, 0.899, 0.5534], ["F", "2i", 0.3278, 0.5609, 0.9274]], "relaxed_in": "r²SCAN+rVV10", "before_relaxation": {"source": "a measured one from the Crystallography Open Database", "space_group": "P-1", "cell": {"a": 8.12, "b": 9.601, "c": 10.612, "alpha": 106.82, "beta": 92.06, "gamma": 96.11}, "sites": [["C", "2i", 0.0471, 0.1814, 0.1699], ["C", "2i", 0.0545, 0.0881, 0.2472], ["C", "2i", 0.1621, 0.7522, 0.1928], ["C", "2i", 0.1894, 0.2661, 0.1547], ["C", "2i", 0.1969, 0.2779, 0.5992], ["C", "2i", 0.2061, 0.0805, 0.3066], ["C", "2i", 0.2062, 0.8307, 0.3341], ["C", "2i", 0.2115, 0.4099, 0.6976], ["C", "2i", 0.2407, 0.8921, 0.8874], ["C", "2i", 0.2476, 0.7828, 0.4375], ["C", "2i", 0.2605, 0.6301, 0.4394], ["C", "2i", 0.261, 0.0171, 0.5166], ["C", "2i", 0.2794, 0.1634, 0.6125], ["C", "2i", 0.3086, 0.4252, 0.8088], ["C", "2i", 0.3369, 0.257, 0.2152], ["C", "2i", 0.3484, 0.1634, 0.2917], ["C", "2i", 0.3776, 0.1855, 0.7279], ["C", "2i", 0.3918, 0.316, 0.8266], ["H", "2i", 0.0408, 0.9684, 0.741], ["H", "2i", 0.0479, 0.7593, 0.1716], ["H", "2i", 0.1304, 0.2656, 0.5226], ["H", "2i", 0.1561, 0.4865, 0.688], ["H", "2i", 0.1779, 0.6509, 0.1759], ["H", "2i", 0.1843, 0.3293, 0.1032], ["H", "2i", 0.1904, 0.6073, 0.5035], ["H", "2i", 0.2252, 0.9931, 0.925], ["H", "2i", 0.2259, 0.5634, 0.3538], ["H", "2i", 0.2317, 0.7954, 0.1395], ["H", "2i", 0.2659, 0.8754, 0.7969], ["H", "2i", 0.3308, 0.8691, 0.9358], ["H", "2i", 0.3735, 0.6209, 0.4622], ["H", "2i", 0.4317, 0.3149, 0.2048], ["H", "2i", 0.4349, 0.1104, 0.7386], ["H", "2i", 0.4497, 0.1569, 0.3321], ["H", "2i", 0.4571, 0.3295, 0.9041], ["O", "2i", 0.0939, 0.8019, 0.8939], ["N", "2i", 0.2149, 0.982, 0.385], ["N", "2i", 0.2809, 0.8982, 0.5504], ["F", "2i", 0.3221, 0.5543, 0.907]]}}, "values": {"formation_energy_eV_per_atom": -0.122, "energy_above_hull_meV_per_atom": 213, "cohesive_energy_eV_per_atom": 5.04, "band_gap_eV": 2.8, "gap_is_direct": true, "least_direct_gap_eV": 2.8, "density_g_per_cm3": 1.37, "volume_Å3_per_atom": 9.22, "magnetic_order": "none", "covalent_groups_of_non_metals_per_formula_unit": {"C18H17FN2O": 1}, "dimensions_of_bonding": 0, "is_polar": false, "nearest_neighbours_Å": {"C–H": 1.08, "C–N": 1.32, "C–F": 1.35, "C–O": 1.35, "C–C": 1.37}, "neighbours": {"C1": "1 O at 1.35 Å and 2 C at 1.39 and 1.40 Å", "C2, C4, C5, C8, C15, C16, C17 and C18": "1 H at 1.08 to 1.09 Å and 2 C at 1.38 to 1.40 Å (C–C–C 118 to 121°)", "C3 and C11": "3 H at 1.09 to 1.10 Å and 1 C at 1.48 Å", "C6, C7 and C10": "2 C at 1.37 to 1.48 Å and 1 N at 1.37 to 1.42 Å", "C9": "3 H at 1.09 Å and 1 O at 1.43 Å", "C12": "2 N at 1.32 and 1.38 Å and 1 C at 1.46 Å", "C13": "3 C (2 at 1.40 and 1 at 1.46 Å)", "C14": "1 F at 1.35 Å and 2 C at 1.38 Å", "H1, H2, H3, H4, H5, H6, H7, H8, H9, H10, H11, H12, H13, H14, H15, H16 and H17": "1 C at 1.08 to 1.10 Å", "O": "2 C at 1.35 and 1.43 Å (117° apart)", "N1": "3 C (1 at 1.38, 1 at 1.39 and 1 at 1.42 Å)", "N2": "2 C at 1.32 and 1.37 Å (107° apart)", "F": "1 C at 1.35 Å"}, "lowest_mixture_of_other_formulas": [{"formula": "C", "share_of_atoms": 0.41}, {"formula": "CH4", "space_group": "I-43m", "share_of_atoms": 0.256, "formation_energy_eV_per_atom": -0.258, "structure_is_from": "the Materials Project"}, {"formula": "NH3·H2O", "space_group": "Pbca", "share_of_atoms": 0.179, "formation_energy_eV_per_atom": -0.675}, {"formula": "NH4F", "space_group": "P-43m", "share_of_atoms": 0.154, "formation_energy_eV_per_atom": -0.962, "structure_is_from": "our own calculations"}], "energy_above_that_mixture_meV_per_atom": 213}, "measured": ["Measured at an unlisted temperature: a = 8.120 Å, b = 9.601 Å, c = 10.612 Å, α = 106.82°, β = 92.06° and γ = 96.11° (Acta Crystallographica E, 2014; COD 2239146). The relaxed volume is 8.4% smaller. In the measured cell, the relaxed fractional coordinates put every atom but H within 0.30 Å of its measured place, and every H within 0.51 Å. A measured place of H is often rough, above all where it was found with X-rays, which hardly see H and put it too near the atom that it is bonded to."], "notes_on_the_results": {"notes": ["DFT reaches this structure both by itself and after a learned potential has taken the relaxation's first steps. No distortion of lower symmetry was looked for, except any that an order of spins or orbitals brings, so the crystal may be unstable against one.", "Its volume ends 8% smaller and its cell's a ends 6% shorter than in the measured structure from which it began. The calculation leaves out thermal and zero-point expansion.", "The strongest bonds, judged by their lengths, form separate C₁₈H₁₇ON₂F groups, and the shortest contact between those is H–H at 2.27 Å. Between atoms other than H it is O–F at 3.01 Å.", "The NH₄F in the mixture lies 11 meV per atom below a measured form, which is in space group P6_3mc (COD 2107259).", "No moments survive from a start with parallel spins.", "The band gap is direct, at the zone-boundary point k = (0, 0, 0.5). Here k is in the reciprocal axes of the conventional cell."]}, "run_times": {"relaxation_and_ground_state": ["The learned potential PET-MAD, first guess at the structure, which DFT may not use (78 atoms): 53 s on 4 vCPUs (Intel Xeon).", "r²SCAN+rVV10 single point, 2 runs (78 atoms, 18 k-points, spin-polarised): 21 to 23 s each on 16 vCPUs.", "r²SCAN+rVV10 relaxation, 5 runs (78 atoms): from 13 s (18 k-points, 2 steps) to 51 s (18 k-points, 16 steps) on 16 vCPUs (AMD EPYC), summing to 2.5 min.", "r²SCAN+rVV10 single point with band energies, 2 runs (78 atoms, 18 k-points): 25 s (bands at 46 k-points) and 37 s (bands at 96 k-points) on 16 vCPUs (AMD EPYC).", "Together these used 72 vCPU-minutes."]}}